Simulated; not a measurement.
{"formula": "C15H12Br2O", "space_group": "Cc", "property": "band gap", "method": {"name": "HSE06, without phonons or spin–orbit coupling, but for the values that name the coupling", "program": "dft", "known_error": ""}, "notes": ["HSE06's band edges were sought on its k-mesh, at points where the ground state's bands lie at or near their edges, and where its own levels pointed to a narrower gap. So a place that symmetry doesn't fix is usually taken from those bands, and is only rough.", "Coordinates of k are in the reciprocal axes of the conventional cell."], "values": {"band_gap_eV": 3.86, "gap_type": "indirect, but nearly direct", "valence_top_at": "zone-boundary point k = (1, 0, 0)", "conduction_bottom_at": "near k = (1, 0.3, 0)", "least_direct_gap_eV": 3.88, "least_direct_gap_at": "zone-boundary point k = (1, 0, 0)", "band_gap_with_spin_orbit_eV": 3.85}, "structure": {"cell": {"a": 20.35, "b": 7.214, "c": 10.198, "beta": 117.09}, "sites": [["C", "4a", 0, 0.0083, 0], ["C", "4a", 0.0378, 0.1543, 0.4706], ["C", "4a", 0.1014, 0.2735, 0.7318], ["C", "4a", 0.1022, 0.2376, 0.5979], ["C", "4a", 0.1624, 0.3536, 0.8469], ["C", "4a", 0.1646, 0.2829, 0.5814], ["C", "4a", 0.2246, 0.3994, 0.8296], ["C", "4a", 0.2257, 0.3632, 0.6968], ["C", "4a", 0.2641, 0.0905, 0.3525], ["C", "4a", 0.2688, 0.1262, 0.2226], ["C", "4a", 0.3185, 0.1559, 0.4862], ["C", "4a", 0.328, 0.2247, 0.2269], ["C", "4a", 0.3772, 0.2584, 0.4909], ["C", "4a", 0.3824, 0.2933, 0.3611], ["C", "4a", 0.4437, 0.3997, 0.3586], ["H", "4a", 0.05, 0.1247, 0.3793], ["H", "4a", 0.0528, 0.2411, 0.7456], ["H", "4a", 0.1613, 0.3807, 0.9504], ["H", "4a", 0.1651, 0.2557, 0.477], ["H", "4a", 0.2178, 0.0112, 0.348], ["H", "4a", 0.2259, 0.0763, 0.1186], ["H", "4a", 0.272, 0.4632, 0.9191], ["H", "4a", 0.2741, 0.3972, 0.6833], ["H", "4a", 0.3156, 0.1272, 0.5877], ["H", "4a", 0.3334, 0.2506, 0.1276], ["H", "4a", 0.4189, 0.3076, 0.5963], ["H", "4a", 0.4785, 0.4749, 0.0769], ["O", "4a", 0.4505, 0.4151, 0.2462], ["Br", "4a", 0.0731, 0.2092, 0.1006], ["Br", "4a", 0.4567, 0.1548, 0.8862]], "relaxed_in": "r²SCAN+rVV10", "starting_structure": "a measured one from the Crystallography Open Database"}, "ground_state": {"method": "r²SCAN+rVV10", "program": "dft", "energy_above_hull_meV_per_atom": 183, "band_gap_eV": 3.08, "magnetic_order": "none"}, "notes_on_the_results": {"notes": ["At their nearest, the two edges' k-points lie 0.26 Å⁻¹ apart.", "The gap with spin–orbit coupling is HSE06's, less the 0.01 eV that the coupling takes from the gap in r²SCAN on this structure."]}, "run_times": {"this_property": ["HSE06 single point with band energies (60 atoms, 9 k-points, bands at 8 k-points): 74 s on 16 vCPUs (Intel Xeon).", "r²SCAN single point, 2 runs (60 atoms): 16 s (16 k-points) and 22 s (60 k-points) on 16 vCPUs (Intel Xeon).", "r²SCAN single point with band energies, 3 runs (60 atoms, 16 k-points): from 24 s (bands at 10 k-points) to 47 s (bands at 43 k-points) on 16 vCPUs (Intel Xeon), summing to 1.9 min.", "r²SCAN+SOC single point with band energies (60 atoms, 16 k-points, with a search for the band edges over many further k-points): 3.1 min on 16 vCPUs (Intel Xeon).", "Together these used 1.8 vCPU-hours.", "Of these, the runs added for a study of the band edges with spin–orbit coupling (methods run: r²SCAN, r²SCAN+SOC) used 89 vCPU-minutes.", "A calculation may also rest on runs that weren't added for it."]}}